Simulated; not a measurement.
{"pair": "Se–Sn", "atomic_numbers": [34, 50], "series": ["Short-range repulsion between Se and another atom", "Short-range repulsion between Sn and another atom"], "about": "The energy of two neutral atoms as they're pushed together, over that of the separate atoms in the same method. It sets how an ion scatters and slows in plasma etching, sputtering and implantation. Each value is that of the lowest electronic state found with the nuclei at rest. A real collision can be too fast to stay in that state, and can eject electrons, and in a solid the neighbours change the last few eV.", "method": "All-electron calculations in PySCF, spin-unrestricted, with scalar relativity (spin-free X2C), Gaussian nuclei, density fitting and no spin–orbit coupling. The basis is Dyall's uncontracted all-electron triple-zeta one, to which we added even-tempered diffuse functions, and d and f functions in its gaps. It has no counterpoise correction. Of the functionals, r²SCAN is the main one, and only ωB97M-V has a term for dispersion.", "search": "At each distance r²SCAN searched the spins and the numbers of filled σ, π, δ and φ orbitals, in the like double-zeta basis, with real orbitals and the symmetry C2v. It moved one electron at a time, tried the neighbouring distances' configurations and orbitals, and tried opposite spins on the two atoms. The other methods ranked up to twelve of its configurations within 2 eV of its lowest, in that basis. Its own lowest few and each of theirs were then run in the triple-zeta basis, where each method gives its lowest. They all start from r²SCAN's orbitals, so they can miss a state that it puts higher or lacks, as where Hartree–Fock would part the two spins further, or slide into another of the same symmetry. No solution's stability was tested, so one may be a saddle point, and too high. For each free atom, up to eight within 2 eV were run in every method. A d-block atom was also run from every high-spin filling of its s and d orbitals, and of their hybrids. Under about 100 eV, Hartree–Fock then made a like search of its own for the pair, and gives the lower of its two results. MP2 and CCSD(T) weren't run on that search's states.", "correlated_methods": "CCSD(T) is unrestricted MP2 in the triple-zeta basis, plus the difference between CCSD(T) and MP2 in the double-zeta one, without its highest empty orbitals. For the pair it's the lowest over the configurations that are lowest in r²SCAN, ωB97M-V or MP2. A run with an amplitude over 0.6 has broken down, and isn't counted, for the pair or for an atom. CCSD(T) also needs the same Hartree–Fock determinant in both bases. So under 100 eV it isn't given where a jump in the difference between their MP2 correlation energies suggests otherwise, as at about 0.2% of points. MP2 and CCSD(T) correlate the outer 30 of the 84 electrons, and are given only at distances where a gap still lies between those and the rest. In MP2 tests of four heavy pairs that freeze shallow shells, that raised the repulsion by up to 4% at 20 to 110 eV, and by up to 16% at a few eV.", "formulas": "ZBL, Kr–C and Molière aren't calculations of this pair. They're the general screened Coulomb formulas that simulators of sputtering and implantation use, with the last two on Firsov's screening length, as in SDTrimSP's manual (Mutzke et al., report IPP 2019-02).", "numerical_checks": "A sample of 89 pairs was searched again, about twice as widely. Atoms with open d shells are the hardest to search, and there is one such atom in 39 of those pairs, and two in 14. Of the sample's 1845 distances, the second search was over 0.05 eV lower at 5 (at worst by 0.08 eV, for Mg–La at 2.2 Å, or 4% of its energy of 2.11 eV), and the first at 4 (at worst by 0.12 eV, for Br–Zr at 2 Å, or 7.1% of its energy of -1.67 eV). At 24 test geometries of 12 pairs, a much finer grid, exact integrals on the same density, and dropping fewer nearly dependent functions each moved r²SCAN's repulsion by at most 0.004 eV, and at most 0.7%.", "lab_check": "This sort of pair hasn't been checked against measurements, which we have only for pairs of noble gases. Pairs of noble gases missed our check against 26 curves of 14 pairs, which were fitted to the scattering of fast beams between 1954 and 1974, and mostly come from one review (Leonas, Sov. Phys. Usp. 15, 266 (1973)). At the middles of those curves, from 0.4 to 78 eV, r²SCAN's closest approach is off by a mean 5.4% (the mark was 5%, the signed mean is +3.7% and the worst 13%), CCSD(T)'s by 5.4% and the ZBL formula's by 9.7%. In its changes between pairs, of a mean 0.61 Å, r²SCAN is off by 21% (the mark was a third), with the right sign in 219 of the 222 over 0.1 Å.", "free_atoms_in_r²SCAN": {"Se": {"spin": 2, "highest_filled_level_eV": -5.98}, "Sn": {"spin": 2, "highest_filled_level_eV": -4.41}}, "energies_eV": [{"distance_Å": 0.3, "r²SCAN": 10175.7, "LDA": 10149.1, "PBE0": 10169.2, "ωB97M-V": 10175.1, "Hartree–Fock": 10188.1, "ZBL": 10464.0, "Kr–C": 9987.3, "Molière": 10581.9}, {"distance_Å": 0.35, "r²SCAN": 6888.2, "LDA": 6865.8, "PBE0": 6883.4, "ωB97M-V": 6888.3, "Hartree–Fock": 6901.6, "MP2": 6899.4, "CCSD(T)": 6899.7, "ZBL": 7014.4, "Kr–C": 6689.6, "Molière": 7412.2}, {"distance_Å": 0.4, "r²SCAN": 4874.8, "LDA": 4856.8, "PBE0": 4872.1, "ωB97M-V": 4876.0, "Hartree–Fock": 4889.7, "MP2": 4886.9, "CCSD(T)": 4887.1, "ZBL": 4866.3, "Kr–C": 4626.3, "Molière": 5354.8}, {"distance_Å": 0.45, "r²SCAN": 3432.6, "LDA": 3419.2, "PBE0": 3430.2, "ωB97M-V": 3433.6, "Hartree–Fock": 3440.9, "ZBL": 3470.2, "Kr–C": 3282.9, "Molière": 3954.4}, {"distance_Å": 0.5, "r²SCAN": 2469.6, "LDA": 2458.0, "PBE0": 2467.6, "ωB97M-V": 2470.3, "Hartree–Fock": 2476.9, "ZBL": 2530.6, "Kr–C": 2380.0, "Molière": 2967.9}, {"distance_Å": 0.6, "r²SCAN": 1388.5, "LDA": 1379.5, "PBE0": 1387.5, "ωB97M-V": 1389.5, "Hartree–Fock": 1396.5, "ZBL": 1418.0, "Kr–C": 1316.8, "Molière": 1730.0}, {"distance_Å": 0.7, "r²SCAN": 834.6, "LDA": 827.3, "PBE0": 833.9, "ωB97M-V": 835.4, "Hartree–Fock": 842.0, "ZBL": 837.4, "Kr–C": 768.1, "Molière": 1040.7}, {"distance_Å": 0.8, "r²SCAN": 510.0, "LDA": 504.1, "PBE0": 509.6, "ωB97M-V": 510.8, "Hartree–Fock": 516.5, "MP2": 512.2, "CCSD(T)": 513.1, "ZBL": 514.2, "Kr–C": 465.7, "Molière": 639.9}, {"distance_Å": 0.9, "r²SCAN": 310.8, "LDA": 306.1, "PBE0": 310.5, "ωB97M-V": 311.4, "Hartree–Fock": 315.7, "MP2": 311.1, "CCSD(T)": 312.0, "ZBL": 325.5, "Kr–C": 290.6, "Molière": 399.8}, {"distance_Å": 1.0, "r²SCAN": 192.2, "LDA": 188.4, "PBE0": 192.0, "ωB97M-V": 192.6, "Hartree–Fock": 196.1, "MP2": 191.6, "CCSD(T)": 192.6, "ZBL": 211.4, "Kr–C": 185.3, "Molière": 253.0}, {"distance_Å": 1.1, "r²SCAN": 121.5, "LDA": 118.4, "PBE0": 121.4, "ωB97M-V": 121.9, "Hartree–Fock": 125.0, "MP2": 120.7, "CCSD(T)": 121.6, "ZBL": 140.3, "Kr–C": 120.1, "Molière": 161.7}, {"distance_Å": 1.2, "r²SCAN": 78.11, "LDA": 75.44, "PBE0": 78.11, "ωB97M-V": 78.41, "Hartree–Fock": 81.36, "MP2": 77.3, "CCSD(T)": 78.12, "ZBL": 94.92, "Kr–C": 78.76, "Molière": 104.2}, {"distance_Å": 1.3, "r²SCAN": 50.41, "LDA": 48.03, "PBE0": 50.43, "ωB97M-V": 50.63, "Hartree–Fock": 53.52, "MP2": 49.65, "CCSD(T)": 50.42, "ZBL": 65.38, "Kr–C": 52.18, "Molière": 67.64}, {"distance_Å": 1.4, "r²SCAN": 32.06, "LDA": 29.91, "PBE0": 32.08, "ωB97M-V": 32.22, "Hartree–Fock": 35.04, "MP2": 31.39, "CCSD(T)": 32.1, "ZBL": 45.77, "Kr–C": 34.83, "Molière": 44.16}, {"distance_Å": 1.5, "r²SCAN": 19.6, "LDA": 17.66, "PBE0": 19.63, "ωB97M-V": 19.72, "Hartree–Fock": 22.43, "MP2": 19.03, "CCSD(T)": 19.67, "ZBL": 32.51, "Kr–C": 23.4, "Molière": 28.98}, {"distance_Å": 1.6, "r²SCAN": 11.05, "LDA": 9.309, "PBE0": 11.09, "ωB97M-V": 11.16, "Hartree–Fock": 13.75, "MP2": 10.58, "CCSD(T)": 11.16, "ZBL": 23.41, "Kr–C": 15.81, "Molière": 19.1}, {"distance_Å": 1.8, "r²SCAN": 1.258, "LDA": -0.174, "PBE0": 1.322, "ωB97M-V": 1.376, "Hartree–Fock": 3.721, "MP2": 0.971, "CCSD(T)": 1.399, "ZBL": 12.58, "Kr–C": 7.302, "Molière": 8.394}, {"distance_Å": 2.0, "r²SCAN": -3.001, "LDA": -4.231, "PBE0": -2.909, "ωB97M-V": -2.826, "Hartree–Fock": -0.642, "MP2": -3.141, "CCSD(T)": -2.828, "ZBL": 7.029, "Kr–C": 3.418, "Molière": 3.735}, {"distance_Å": 2.2, "r²SCAN": -4.5, "LDA": -5.622, "PBE0": -4.381, "ωB97M-V": -4.239, "Hartree–Fock": -2.131, "MP2": -4.534, "CCSD(T)": -4.31, "ZBL": 4.05, "Kr–C": 1.617, "Molière": 1.678}], "closest_approach": {"about": "The turning point of a head-on collision with that energy in the centre-of-mass frame, by interpolating each method's energies.", "values": [{"energy_eV": 1, "distance_Å": {"r²SCAN": 1.808, "LDA": 1.763, "PBE0": 1.811, "ωB97M-V": 1.813, "Hartree–Fock": 1.9, "MP2": 1.799, "CCSD(T)": 1.813, "ZBL": 2.745, "Kr–C": 2.33, "Molière": 2.331}, "formulas'_errors_in_%_of_r²SCAN's_distance": {"ZBL": 51.8, "Kr–C": 28.8, "Molière": 28.9}, "of_the_methods_but_Hartree–Fock": {"spread_in_%_of_r²SCAN's_distance": 2.8, "against_ZBL": "all stop the atoms closer together"}}, {"energy_eV": 3, "distance_Å": {"r²SCAN": 1.75, "LDA": 1.713, "PBE0": 1.751, "ωB97M-V": 1.752, "Hartree–Fock": 1.823, "MP2": 1.741, "CCSD(T)": 1.753, "ZBL": 2.313, "Kr–C": 2.035, "Molière": 2.055}, "formulas'_errors_in_%_of_r²SCAN's_distance": {"ZBL": 32.2, "Kr–C": 16.3, "Molière": 17.4}, "of_the_methods_but_Hartree–Fock": {"spread_in_%_of_r²SCAN's_distance": 2.3, "against_ZBL": "all stop the atoms closer together"}}, {"energy_eV": 10, "distance_Å": {"r²SCAN": 1.615, "LDA": 1.59, "PBE0": 1.616, "ωB97M-V": 1.617, "Hartree–Fock": 1.657, "MP2": 1.609, "CCSD(T)": 1.617, "ZBL": 1.877, "Kr–C": 1.718, "Molière": 1.757}, "formulas'_errors_in_%_of_r²SCAN's_distance": {"ZBL": 16.2, "Kr–C": 6.4, "Molière": 8.8}, "of_the_methods_but_Hartree–Fock": {"spread_in_%_of_r²SCAN's_distance": 1.7, "against_ZBL": "all stop the atoms closer together"}}, {"energy_eV": 30, "distance_Å": {"r²SCAN": 1.414, "LDA": 1.399, "PBE0": 1.414, "ωB97M-V": 1.415, "Hartree–Fock": 1.436, "MP2": 1.41, "CCSD(T)": 1.414, "ZBL": 1.524, "Kr–C": 1.437, "Molière": 1.492}, "formulas'_errors_in_%_of_r²SCAN's_distance": {"ZBL": 7.8, "Kr–C": 1.6, "Molière": 5.5}, "of_the_methods_but_Hartree–Fock": {"spread_in_%_of_r²SCAN's_distance": 1.1, "against_ZBL": "all stop the atoms closer together"}}, {"energy_eV": 100, "distance_Å": {"r²SCAN": 1.144, "LDA": 1.137, "PBE0": 1.144, "ωB97M-V": 1.145, "Hartree–Fock": 1.151, "MP2": 1.142, "CCSD(T)": 1.144, "ZBL": 1.186, "Kr–C": 1.143, "Molière": 1.209}, "formulas'_errors_in_%_of_r²SCAN's_distance": {"ZBL": 3.7, "Kr–C": -0.1, "Molière": 5.7}, "of_the_methods_but_Hartree–Fock": {"spread_in_%_of_r²SCAN's_distance": 0.6, "against_ZBL": "all stop the atoms closer together"}}, {"energy_eV": 300, "distance_Å": {"r²SCAN": 0.907, "LDA": 0.904, "PBE0": 0.907, "ωB97M-V": 0.908, "Hartree–Fock": 0.911, "MP2": 0.907, "CCSD(T)": 0.908, "ZBL": 0.918, "Kr–C": 0.893, "Molière": 0.962}, "formulas'_errors_in_%_of_r²SCAN's_distance": {"ZBL": 1.2, "Kr–C": -1.6, "Molière": 6.1}, "of_the_methods_but_Hartree–Fock": {"spread_in_%_of_r²SCAN's_distance": 0.4, "against_ZBL": "all stop the atoms closer together"}}, {"energy_eV": 1000, "distance_Å": {"r²SCAN": 0.664, "LDA": 0.662, "PBE0": 0.664, "ωB97M-V": 0.664, "Hartree–Fock": 0.665, "ZBL": 0.665, "Kr–C": 0.65, "Molière": 0.708}, "formulas'_errors_in_%_of_r²SCAN's_distance": {"ZBL": 0.2, "Kr–C": -2.1, "Molière": 6.7}, "of_the_methods_but_Hartree–Fock": {"spread_in_%_of_r²SCAN's_distance": 0.3, "against_ZBL": "all stop the atoms closer together"}}, {"energy_eV": 3000, "distance_Å": {"r²SCAN": 0.47, "LDA": 0.4694, "PBE0": 0.4699, "ωB97M-V": 0.4701, "Hartree–Fock": 0.4704, "ZBL": 0.4727, "Kr–C": 0.4637, "Molière": 0.4981}, "formulas'_errors_in_%_of_r²SCAN's_distance": {"ZBL": 0.6, "Kr–C": -1.3, "Molière": 6.0}, "of_the_methods_but_Hartree–Fock": {"spread_in_%_of_r²SCAN's_distance": 0.1, "against_ZBL": "all stop the atoms closer together"}}]}, "momentum_transfer_cross_section": {"about": "The classical scattering integral of 1 − cos θ over the impact area, at that energy in the centre-of-mass frame, by our own quadrature. A calculated curve counts only where it's positive, so the pair's attraction is left out. The nuclear stopping is the energy that the moving atom loses to one at rest, integrated over the impact area, and so is that area times half its loss in a head-on collision. It's for the elements' mean masses, and leaves out electronic stopping.", "values": [{"energy_eV": 100, "area_Å²": {"r²SCAN": 4.76, "LDA": 4.7, "PBE0": 4.76, "ωB97M-V": 4.77, "Hartree–Fock": 4.84, "MP2": 4.74, "CCSD(T)": 4.76, "ZBL": 5.14, "Kr–C": 4.72, "Molière": 5.21}, "formulas'_errors_in_%_of_r²SCAN's_area": {"ZBL": 7.8, "Kr–C": -0.8, "Molière": 9.5}, "nuclear_stopping": {"Se on Sn": {"energy_in_the_laboratory_eV": 167, "eV_Å²": {"r²SCAN": 381.0, "ZBL": 410.0}}, "Sn on Se": {"energy_in_the_laboratory_eV": 250, "eV_Å²": {"r²SCAN": 572.0, "ZBL": 617.0}}}}, {"energy_eV": 300, "area_Å²": {"r²SCAN": 3.04, "LDA": 3.02, "PBE0": 3.04, "ωB97M-V": 3.05, "Hartree–Fock": 3.07, "MP2": 3.04, "CCSD(T)": 3.05, "ZBL": 3.15, "Kr–C": 2.97, "Molière": 3.4}, "formulas'_errors_in_%_of_r²SCAN's_area": {"ZBL": 3.5, "Kr–C": -2.4, "Molière": 11.8}, "nuclear_stopping": {"Se on Sn": {"energy_in_the_laboratory_eV": 500, "eV_Å²": {"r²SCAN": 730.0, "ZBL": 755.0}}, "Sn on Se": {"energy_in_the_laboratory_eV": 751, "eV_Å²": {"r²SCAN": 1100.0, "ZBL": 1130.0}}}}, {"energy_eV": 1000, "area_Å²": {"r²SCAN": 1.71, "LDA": 1.71, "PBE0": 1.71, "ωB97M-V": 1.72, "Hartree–Fock": 1.72, "ZBL": 1.71, "Kr–C": 1.63, "Molière": 1.93}, "formulas'_errors_in_%_of_r²SCAN's_area": {"ZBL": -0.1, "Kr–C": -4.7, "Molière": 12.7}, "nuclear_stopping": {"Se on Sn": {"energy_in_the_laboratory_eV": 1665, "eV_Å²": {"r²SCAN": 1370.0, "ZBL": 1370.0}}, "Sn on Se": {"energy_in_the_laboratory_eV": 2503, "eV_Å²": {"r²SCAN": 2060.0, "ZBL": 2060.0}}}}, {"energy_eV": 3000, "area_Å²": {"r²SCAN": 0.893, "LDA": 0.89, "PBE0": 0.893, "ωB97M-V": 0.893, "Hartree–Fock": 0.895, "ZBL": 0.902, "Kr–C": 0.865, "Molière": 1.02}, "formulas'_errors_in_%_of_r²SCAN's_area": {"ZBL": 1.0, "Kr–C": -3.1, "Molière": 14.1}, "nuclear_stopping": {"Se on Sn": {"energy_in_the_laboratory_eV": 4996, "eV_Å²": {"r²SCAN": 2140.0, "ZBL": 2160.0}}, "Sn on Se": {"energy_in_the_laboratory_eV": 7510, "eV_Å²": {"r²SCAN": 3220.0, "ZBL": 3250.0}}}}]}, "electronic_states": {"about": "In r²SCAN. The screening is the energy as a share of the bare nuclei's repulsion. The spin is the excess of electrons with one spin over those with the other, or 2S. Where S² is well over S(S + 1), the determinant mixes several spin states, and its spin needn't be the true ground state's. Other methods' spins are given where their lowest configuration's differs. A dipole is positive if the second atom's end is. The next configuration's energy is over the lowest's, and is given only where one that was run lies within 1 eV. It has to differ in its numbers of σ, π, δ or φ electrons, or of doubly filled orbitals.", "values": [{"distance_Å": 0.3, "screening": 0.125, "electrons": "31 σ, 37 π, 12 δ, 4 φ", "spin": 2, "S²": 2.0, "highest_filled_level_eV": -2.68, "dipole_D": -1.43, "spin_in_other_methods": {"LDA": 0, "ωB97M-V": 0}, "next_configuration_eV": 0.19, "starts_tried": 16}, {"distance_Å": 0.35, "screening": 0.0985, "electrons": "32 σ, 36 π, 12 δ, 4 φ", "spin": 0, "S²": 0.0, "highest_filled_level_eV": -3.51, "dipole_D": -2.0, "starts_tried": 12}, {"distance_Å": 0.4, "screening": 0.0797, "electrons": "33 σ, 36 π, 12 δ, 3 φ", "spin": 2, "S²": 2.0, "highest_filled_level_eV": -2.12, "dipole_D": 3.7, "next_configuration_eV": 0.1, "starts_tried": 24}, {"distance_Å": 0.45, "screening": 0.0631, "electrons": "33 σ, 36 π, 14 δ, 1 φ", "spin": 4, "S²": 6.0, "highest_filled_level_eV": -2.24, "dipole_D": -1.33, "spin_in_other_methods": {"LDA": 2}, "next_configuration_eV": 0.21, "starts_tried": 29}, {"distance_Å": 0.5, "screening": 0.0504, "electrons": "34 σ, 36 π, 14 δ", "spin": 0, "S²": 1.01, "highest_filled_level_eV": -3.6, "dipole_D": -3.72, "spin_in_other_methods": {"LDA": 2, "PBE0": 2, "ωB97M-V": 2, "Hartree–Fock": 2}, "next_configuration_eV": 0.7, "starts_tried": 24}, {"distance_Å": 0.6, "screening": 0.034, "electrons": "35 σ, 36 π, 13 δ", "spin": 2, "S²": 2.01, "highest_filled_level_eV": -2.91, "dipole_D": -1.02, "spin_in_other_methods": {"ωB97M-V": 0, "Hartree–Fock": 4}, "next_configuration_eV": 0.42, "starts_tried": 23}, {"distance_Å": 0.7, "screening": 0.0239, "electrons": "36 σ, 36 π, 12 δ", "spin": 0, "S²": 0.0, "highest_filled_level_eV": -2.35, "dipole_D": -2.72, "next_configuration_eV": 0.15, "starts_tried": 16}, {"distance_Å": 0.8, "screening": 0.0167, "electrons": "36 σ, 36 π, 12 δ", "spin": 0, "S²": 0.0, "highest_filled_level_eV": -2.49, "dipole_D": -1.71, "next_configuration_eV": 0.5, "starts_tried": 12}, {"distance_Å": 0.9, "screening": 0.0114, "electrons": "36 σ, 36 π, 12 δ", "spin": 0, "S²": 0.0, "highest_filled_level_eV": -2.81, "dipole_D": -1.02, "next_configuration_eV": 0.93, "starts_tried": 12}, {"distance_Å": 1.0, "screening": 0.00785, "electrons": "36 σ, 36 π, 12 δ", "spin": 0, "S²": 0.0, "highest_filled_level_eV": -3.22, "dipole_D": -0.76, "starts_tried": 8}, {"distance_Å": 1.1, "screening": 0.00546, "electrons": "36 σ, 36 π, 12 δ", "spin": 0, "S²": 0.0, "highest_filled_level_eV": -3.62, "dipole_D": -0.7, "starts_tried": 8}, {"distance_Å": 1.2, "screening": 0.00383, "electrons": "36 σ, 36 π, 12 δ", "spin": 0, "S²": 0.0, "highest_filled_level_eV": -3.99, "dipole_D": -0.69, "starts_tried": 10}, {"distance_Å": 1.3, "screening": 0.00268, "electrons": "36 σ, 36 π, 12 δ", "spin": 0, "S²": 0.0, "highest_filled_level_eV": -4.35, "dipole_D": -0.66, "starts_tried": 10}, {"distance_Å": 1.4, "screening": 0.00183, "electrons": "36 σ, 36 π, 12 δ", "spin": 0, "S²": 0.0, "highest_filled_level_eV": -4.69, "dipole_D": -0.57, "starts_tried": 10}, {"distance_Å": 1.5, "screening": 0.0012, "electrons": "36 σ, 36 π, 12 δ", "spin": 0, "S²": 0.0, "highest_filled_level_eV": -5.02, "dipole_D": -0.4, "starts_tried": 10}, {"distance_Å": 1.6, "screening": 0.000723, "electrons": "36 σ, 36 π, 12 δ", "spin": 0, "S²": 0.0, "highest_filled_level_eV": -5.33, "dipole_D": -0.16, "starts_tried": 10}, {"distance_Å": 1.8, "screening": 9.25e-05, "electrons": "36 σ, 36 π, 12 δ", "spin": 0, "S²": 0.0, "highest_filled_level_eV": -5.86, "dipole_D": 0.53, "starts_tried": 10}, {"distance_Å": 2.0, "screening": -0.000245, "electrons": "36 σ, 36 π, 12 δ", "spin": 0, "S²": 0.0, "highest_filled_level_eV": -6.25, "dipole_D": 1.38, "starts_tried": 10}, {"distance_Å": 2.2, "screening": -0.000404, "electrons": "36 σ, 36 π, 12 δ", "spin": 0, "S²": 0.0, "highest_filled_level_eV": -6.48, "dipole_D": 2.27, "starts_tried": 16}]}, "convergence_with_the_basis": [{"distance_Å": 0.45, "r²SCAN_eV": {"double_zeta": 3465.0, "triple_zeta": 3432.6, "quadruple_zeta": 3426.5}, "triple_over_quadruple_in_%": 0.2}, {"distance_Å": 0.9, "r²SCAN_eV": {"double_zeta": 313.1, "triple_zeta": 310.8, "quadruple_zeta": 310.0}, "triple_over_quadruple_in_%": 0.3}, {"distance_Å": 1.4, "r²SCAN_eV": {"double_zeta": 32.3, "triple_zeta": 32.06, "quadruple_zeta": 31.94}, "triple_over_quadruple_in_%": 0.4}, {"distance_Å": 1.8, "r²SCAN_eV": {"double_zeta": 1.296, "triple_zeta": 1.258, "quadruple_zeta": 1.233}, "triple_over_quadruple_in_%": 2.0}], "against_VASP": {"about": "How close VASP's PAW files can come. These are other runs than those above: r²SCAN without spin and with Fermi smearing of 0.3 eV, for the pair and its atoms, so that both codes treat spin and occupations alike. The values are free energies. VASP had its PBE-made files, a cubic box of 11 Å and the stated cutoff. Its error is against PySCF with all electrons, and includes those of its frozen cores, its overlapping spheres, its cutoff and its box, and that of PySCF's basis. The box's reached 3.5% in tests with Cs, at 3 eV. VASP's error is given as a percentage only where the all-electron repulsion is over 3 eV. A null is a run that didn't converge or finish, as VASP's may not where its spheres overlap far.", "values": [{"distance_Å": 1.0, "all_electrons_eV": 192.0, "VASP_eV": {"Se and Sn at 400 eV": 137.7, "Se and Sn_d at 400 eV": 157.3, "Se_sv_GW and Sn_sv_GW at 900 eV": 199.6}, "error_in_%": {"Se and Sn at 400 eV": -28.3, "Se and Sn_d at 400 eV": -18.0, "Se_sv_GW and Sn_sv_GW at 900 eV": 4.0}}, {"distance_Å": 1.1, "all_electrons_eV": 121.3, "VASP_eV": {"Se and Sn at 400 eV": 104.3, "Se and Sn_d at 400 eV": 110.5, "Se_sv_GW and Sn_sv_GW at 900 eV": 121.5}, "error_in_%": {"Se and Sn at 400 eV": -14.0, "Se and Sn_d at 400 eV": -8.9, "Se_sv_GW and Sn_sv_GW at 900 eV": 0.2}}, {"distance_Å": 1.2, "all_electrons_eV": 77.97, "VASP_eV": {"Se and Sn at 400 eV": 77.08, "Se and Sn_d at 400 eV": 77.08, "Se_sv_GW and Sn_sv_GW at 900 eV": 77.48}, "error_in_%": {"Se and Sn at 400 eV": -1.1, "Se and Sn_d at 400 eV": -1.1, "Se_sv_GW and Sn_sv_GW at 900 eV": -0.6}}, {"distance_Å": 1.3, "all_electrons_eV": 50.27, "VASP_eV": {"Se and Sn at 400 eV": 54.87, "Se and Sn_d at 400 eV": 52.34, "Se_sv_GW and Sn_sv_GW at 900 eV": 50.1}, "error_in_%": {"Se and Sn at 400 eV": 9.1, "Se and Sn_d at 400 eV": 4.1, "Se_sv_GW and Sn_sv_GW at 900 eV": -0.3}}, {"distance_Å": 1.4, "all_electrons_eV": 31.92, "VASP_eV": {"Se and Sn at 400 eV": 37.1, "Se and Sn_d at 400 eV": 33.89, "Se_sv_GW and Sn_sv_GW at 900 eV": 31.87}, "error_in_%": {"Se and Sn at 400 eV": 16.2, "Se and Sn_d at 400 eV": 6.2, "Se_sv_GW and Sn_sv_GW at 900 eV": -0.2}}, {"distance_Å": 1.5, "all_electrons_eV": 19.47, "VASP_eV": {"Se and Sn at 400 eV": 23.4, "Se and Sn_d at 400 eV": 20.58, "Se_sv_GW and Sn_sv_GW at 900 eV": 19.4}, "error_in_%": {"Se and Sn at 400 eV": 20.2, "Se and Sn_d at 400 eV": 5.7, "Se_sv_GW and Sn_sv_GW at 900 eV": -0.3}}, {"distance_Å": 1.6, "all_electrons_eV": 10.92, "VASP_eV": {"Se and Sn at 400 eV": 13.34, "Se and Sn_d at 400 eV": 11.37, "Se_sv_GW and Sn_sv_GW at 900 eV": 10.85}, "error_in_%": {"Se and Sn at 400 eV": 22.2, "Se and Sn_d at 400 eV": 4.1, "Se_sv_GW and Sn_sv_GW at 900 eV": -0.7}}, {"distance_Å": 1.8, "all_electrons_eV": 1.127, "VASP_eV": {"Se and Sn at 400 eV": 1.679, "Se and Sn_d at 400 eV": 1.119, "Se_sv_GW and Sn_sv_GW at 900 eV": 1.075}}, {"distance_Å": 2.0, "all_electrons_eV": -3.132, "VASP_eV": {"Se and Sn at 400 eV": -3.085, "Se and Sn_d at 400 eV": -3.163, "Se_sv_GW and Sn_sv_GW at 900 eV": -3.162}}, {"distance_Å": 2.2, "all_electrons_eV": -4.634, "VASP_eV": {"Se and Sn at 400 eV": -4.654, "Se and Sn_d at 400 eV": -4.649, "Se_sv_GW and Sn_sv_GW at 900 eV": -4.655}}]}, "run_times": ["a free atom's levels in PySCF, in r²SCAN and then Hartree–Fock, to choose its frozen core, 2 runs (1 atoms): 7 to 9 s each on 16 vCPUs (AMD EPYC).", "all-electron runs of a free atom in PySCF: a search of its configurations in r²SCAN, and then LDA, PBE0, ωB97M-V, Hartree–Fock, MP2 and CCSD(T), 2 runs (1 atoms): 25 to 31 s each on 16 vCPUs (AMD EPYC).", "all-electron runs of the pair at each distance in PySCF: a search of its configurations in r²SCAN, and then LDA, PBE0, ωB97M-V, Hartree–Fock, MP2 and CCSD(T) (2 atoms): 4,377 s on 32 vCPUs (AMD EPYC).", "a search of the pair's configurations, in all-electron Hartree–Fock in PySCF (2 atoms): 608 s on 16 vCPUs (AMD EPYC).", "all-electron r²SCAN single points without spin in PySCF, of the pair and its atoms (2 atoms): 121 s on 16 vCPUs (Intel Xeon)."]}